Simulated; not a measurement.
{"formula": "BaRhPuS3", "space_group": "Cmcm", "property": "orbital make-up of the electronic states", "method": {"name": "r²SCAN, with Löwdin's projections of the states", "program": "our DFT code", "known_error": "In our tests on 61 crystals, our DFT code and VASP agreed within 0.05 eV on a centre and 1 point on a share nine times in ten, but another choice of orbitals often changes a share by 10 to 60% of itself, and typically moves a centre by 0.1 eV, or by 0.3 for an early metal's d and 0.7 for a metal's p."}, "notes": ["Our DFT code projects the states on free atoms' orbitals, made orthogonal by Löwdin's method, and our own script averages over energy, so counts and shares are approximate.", "A shell's centre is the mean energy of the middle 80% of its filled states, over all its element's atoms, and its marks are the means around their 10% and 90% points. Its count includes its share of the bonds, so a formally empty shell has one too.", "Energies are from the Fermi level, and states are counted down to −12 eV, or −17 for Ba 5p, Pu 6d and S 3p. A shell may have gaps between its marks, so its centre is a mean and needn't be a level. Weight in a distant band can pull a mark far out, and the centre too.", "In reality the 5f states of Pu are much changed by spin–orbit coupling and by correlation, which are left out, so their figures are only a rough guide.", "Densities of states are of both spins, and are converged to about 5%, except beside narrow peaks and in dips. Those at the Fermi level are averaged over about 0.1 eV, so beside a steep edge they take in its tail.", "The rest of the states lies in shells that aren't named, such as most elements' outer s, or in no orbital, as between the atoms. Most metals' empty p shells aren't projected on, so their neighbours' counts and shares take in part of that weight.", "The empty d shell of Ba is projected on for the shares, and not for the counts.", "The d shells of Ba and Pu are wide enough to take in part of the neighbours' states, so their weight in the filled states and at the Fermi level can be too high.", "These states are calculated without spin–orbit coupling, which would split Ba 5p.", "The remaining notes are on the crystal's structure and ground state.", "A partly filled 5f shell has several states in r²SCAN, and a calculation can end in one that is up to 0.1 eV per atom above the lowest, with another gap and another ranking of the magnetic orders. In our tests, r²SCAN's volumes for metals with moments on plutonium ran from 6% too small to 10% too large.", "The ground state's moments on plutonium are the spins alone, without the orbital moments that spin–orbit coupling brings. The real moments on plutonium, and their order, may be quite different, and in many such metals they vanish.", "DFT can miss strong correlation in the 5f bands of plutonium, so the real states at the Fermi level may be quite different.", "r²SCAN can give a metal moments that are too large, or that the real one lacks, and can choose the wrong order."], "caution": "The crystal's structure or ground state is in some doubt; see the notes after the results.", "values": {"filled_shells": {"Ba 5p": {"electrons_per_atom": 6.0, "centre_eV": -13.35, "lower_mark_eV": -14.3, "upper_mark_eV": -12.4}, "Rh 4d": {"electrons_per_atom": 8.1, "centre_eV": -2.39, "lower_mark_eV": -5.0, "upper_mark_eV": -0.6}, "Pu 6d": {"electrons_per_atom": 2.5, "centre_eV": null, "lower_mark_eV": null, "upper_mark_eV": -1.0}, "Pu 5f": {"electrons_per_atom": 5.2, "centre_eV": -1.37, "lower_mark_eV": -2.7, "upper_mark_eV": -0.5}, "S 3p": {"electrons_per_atom": 4.7, "centre_eV": -3.65, "lower_mark_eV": -5.4, "upper_mark_eV": -1.3}}, "states_at_the_fermi_level_per_eV_per_atom": 0.26, "mean_states_per_eV_per_atom_in_ranges_from_the_fermi_level": {"−1.5 to 0 eV": 0.96, "−0.3 to 0 eV": 0.36, "0 to 0.3 eV": 0.44, "0 to 1.5 eV": 0.45}, "shares_at_the_fermi_level_percent": {"Rh 4d": 42, "S 3p": 24, "Pu 5f": 19, "Pu 6d": 7, "Ba 5d": 4, "the rest": 4}, "states_at_the_fermi_level_per_eV_per_atom_of_its_element": {"Ba 5d": 0.067, "Rh 4d": 0.65, "Pu 6d": 0.1, "Pu 5f": 0.29, "S 3p": 0.13}}, "structure": {"cell": {"a": 3.886, "b": 14.009, "c": 10.168}, "sites": [["Ba", "4c", 0, 0.2567, 0.25], ["Rh", "4c", 0, 0.526, 0.25], ["Pu", "4a", 0, 0, 0], ["S", "4c", 0, 0.9321, 0.25], ["S", "8f", 0, 0.3652, 0.5624]], "relaxed_in": "r²SCAN", "starting_structure": "a calculated one from the Alexandria database"}, "ground_state": {"method": "r²SCAN", "program": "our DFT code", "energy_above_hull_meV_per_atom": 68, "magnetic_order": "antiferromagnetic", "kind_of_order_is_decided_in_this_method": false}, "notes_on_the_results": {"notes": ["Part of Pu 6d lies far down, among the s bands, which pull its lower mark down to −13.5 eV, and can pull its centre too, which comes out at −4.87 eV, so neither is given as a value.", "Within 1.5 eV of the Fermi level the density of states, per eV and atom and averaged over about 0.1 eV, is highest (2.06) at −1.45 eV. It stays above half of that from −1.93 to −1.02 eV, which reaches beyond those 1.5 eV. Within 1.5 eV of the Fermi level it is lowest (0.043) at +1.45 eV.", "The remaining notes are on the crystal's structure and ground state.", "The magnetic order is undecided, since the lowest states are too close to rank with confidence."]}, "run_times": {"this_property": ["Our DFT code, r²SCAN single point with density of states, 4 runs (24 atoms, 595-point k-mesh for the density of states, spin-polarised): from 2.1 min (336 k-points) to 4.9 min (108 k-points) on 16 vCPUs, summing to 12 min.", "Of these, the runs added for the analysis of the shells (methods run: r²SCAN) used 1.9 vCPU-hours.", "Of these, the runs added for the analysis of the Fermi level (methods run: r²SCAN) used 78 vCPU-minutes.", "A calculation may also rest on runs that weren't added for it."]}}